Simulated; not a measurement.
{"formula": "LaRh2B2C", "space_group": "I4/mmm", "property": "optical response and colour of a metal", "method": {"name": "r²SCAN", "program": "dft", "known_error": "In our tests on 21 metals, its reflectance near 633 nm missed the measured one by 4 percentage points in the median, but by 19 to 28 in copper, TiN and AuAl₂, and in an earlier test by 38 in VN."}, "notes": ["The spectrum is that of independent particles, without local fields or spin–orbit coupling. The free electrons' damping isn't calculated, but taken as 0.1 eV. The transitions between bands are smeared by 0.1 eV, and their lifetimes, which would smooth peaks and dips, are left out.", "A reflectance is a flat surface's at normal incidence, and the colour is that of its mirror reflection in daylight. They and ε are means over polarisations. The film is free-standing and has that mean ε, and the sunlight is AM1.5G. The sphere is far smaller than the wavelength, and a value for a range is a mean over photon energy.", "r²SCAN misplaces the f levels of La, so the transitions from or to them are unreliable.", "The lowest plasmon is taken as the first energy at which ε₁ rises through zero with an ε₂ under 2, or under 5 if that zero is sharp. The strongest peak of energy loss can lie far higher. Over 8 eV ε₁ often grazes zero, so the plasmon can be many eV wide, and another zero could have counted. Its energy hasn't been tested against measurement."], "values": {"unscreened_plasma_energy_of_free_electrons_eV": 4.45, "least_unscreened_plasma_energy_over_polarisations_eV": 3.63, "polarisation_of_plasmon_and_onset": "across c", "lowest_plasmon_eV": 12.24, "interband_onset_eV": null, "reflectance_percent": {"450 nm": 50, "550 nm": 49, "633 nm": 48, "650 nm": 48}, "permittivity_at_633_nm": {"ε1": 5.4, "ε2": 18}, "interband_ε2": {"0.5 eV": 25, "0.75 eV": 26, "1 eV": 21, "1.25 eV": 19, "1.5 eV": 17, "2 eV": 18, "3 eV": 14, "5 eV": 5.1}, "colour_CIELAB": {"L*": 75, "a*": 0, "b*": -1, "C*": 1}, "sunlight_absorbed_by_an_opaque_piece_percent": 47, "daylight_through_a_10_nm_film_percent": 24, "width_of_hyperbolic_range_eV": 0.0, "absorption_of_a_small_sphere_in_water_um2_per_um3": {"400 to 700 nm": 15, "700 to 1350 nm": 7.1}, "mean_interband_ε2_from_800_to_2500_nm": 21}, "structure": {"cell": {"a": 3.885, "c": 10.307}, "sites": [["La", "2a", 0, 0, 0], ["Rh", "4d", 0, 0.5, 0.25], ["B", "4e", 0, 0, 0.3544], ["C", "2b", 0, 0, 0.5]], "relaxed_in": "r²SCAN", "starting_structure": "a calculated one from the Materials Project"}, "ground_state": {"method": "r²SCAN", "program": "dft", "energy_above_hull_meV_per_atom": 0, "magnetic_order": "none"}, "notes_on_the_results": {"notes": ["The free electrons' plasma energy is 4.45 eV (4.8 across c and 3.6 along c). The plasmon is given for light polarised across c, where the crystal conducts best. That polarisation's ε₁ first rises through zero at 1.41 eV, but with an ε₂ of 16 that is too damped to count as a plasmon. The lowest zero that is sharp, or has little loss, is the plasmon at 12.24 eV.", "Up to 8 eV, the mean ε₂ of the transitions between bands has a local peak of 7.4 at 5.9 eV. For light polarised across c, the ε₂ of the transitions between bands is already over 1 at 0.3 eV, the lowest energy that is looked at, so no onset is given. A clear window, in which it stays under 1 just above the plasmon, is looked for only where the plasmon lies under 5 eV.", "At 633 nm, depending on the polarisation, it reflects 47% across c and 51% along c, a contrast of 4 points.", "Between 0.5 and 5 eV, a small sphere of it in water absorbs with its most prominent peak at 4.80 eV, where its cross-section for each volume is 66 μm² per μm³ and ε is −1.6 + 4.6i for the polarisation that absorbs most. The sphere's plasmon needs ε₁ near −3.5 and a small ε₂.", "From 2.68 eV to 5.10 eV, ε₁ is negative for one polarisation and positive for another, and that is the widest of several such stretches. But to count as hyperbolic it has to be larger in size than ε₂ in both, and no such range is 0.05 eV wide. Within that stretch it comes nearest at 4.86 eV, where ε is 1.6 + 5.7i across c and −1.3 + 4.4i along c."]}, "run_times": {"this_property": ["r²SCAN single point with independent-particle optics (6 atoms, 864 k-points, 48 empty bands): 5.8 min on 4 vCPUs (Intel Xeon)."]}}